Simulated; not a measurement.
{"formula": "YPd2Ga2", "space_group": "I4/mmm", "property": "plasma frequency and Fermi velocity", "method": {"name": "r²SCAN", "program": "The DFT code and BoltzTraP2 26.3.1", "known_error": "In our tests on 28 metals, its plasma frequencies missed the measured ones by 13% in the median and were mostly too high, most of all in the magnets Fe and FeSn, at 1.7 and 2.6 times the measured."}, "notes": ["BoltzTraP2 interpolated the bands from 210 irreducible k-points. The sums over the Fermi surface are at 300 K, without spin–orbit coupling. The plasma frequency is Drude's, unscreened. All electrons are taken to have one mean free path λ, which isn't calculated. Correlations that make electrons heavier are left out."], "caution": "The crystal's structure or ground state is in some doubt; see the notes after the results.", "structure": {"cell": {"a": 4.169, "c": 10.468}, "sites": [["Y", "2a", 0, 0, 0], ["Pd", "4d", 0, 0.5, 0.25], ["Ga", "4e", 0, 0, 0.3812]], "relaxed_in": "r²SCAN", "starting_structure": "a calculated one from the Alexandria database"}, "values": {"plasma_frequency_eV": 5.12, "rms_fermi_velocity_1e5_m_per_s": 5.25, "resistivity_times_mean_free_path_1e-16_ohm_m2": 10.7, "lowest_plasma_frequency_eV": 5.0, "highest_plasma_frequency_eV": 5.36, "resistivity_times_mean_free_path_along_best_axis_1e-16_ohm_m2": 10.0, "resistivity_times_mean_free_path_along_worst_axis_1e-16_ohm_m2": 12.6}, "ground_state": {"method": "r²SCAN", "program": "dft", "energy_above_hull_meV_per_atom": 32, "magnetic_order": "none"}, "notes_on_the_results": {"notes": ["The plasma frequency is 5.00 eV in the ab plane and 5.36 along c, with a root mean square of 5.12. On their own k-mesh, these sums have 0.66 states per eV and atom at the Fermi level.", "The resistivity times λ is 10.0 × 10⁻¹⁶ Ω m² in the ab plane and 12.6 along c, with a harmonic mean of 10.7.", "The remaining notes are on the crystal's structure and ground state.", "Another structure of this formula, one built by analogy with a form of CePd₂Ga₂, in space group P4/nmm, lies 14 meV per atom below the crystal."]}, "run_times": {"this_property": ["r²SCAN single point with band energies, 3 runs (5 atoms, 512 k-points): from 13 s (bands at 89 k-points) to 19 s (bands at 320 k-points) on 4 vCPUs (AMD EPYC), summing to 50 s.", "BoltzTraP2, band interpolation and Boltzmann transport, 2 runs (5 atoms, 5 bands): 7 s (89 irreducible k-points) and 8 s (210 irreducible k-points) on 4 vCPUs (AMD EPYC).", "Together these used 4.3 vCPU-minutes."]}}